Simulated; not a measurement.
{"formula": "Rb3Ta2AsS11", "space_group": "Cc", "property": "an insulator's quasiparticle gap, with spin–orbit coupling", "method": {"name": "G₀W₀ with spin–orbit coupling, starting from the crystal as relaxed in r²SCAN+rVV10", "program": "dft", "run_in": "G₀W₀ with spin–orbit coupling", "as_run": ["G₀W₀ from r²SCAN, by the DFT code, on the structure that r²SCAN+rVV10 relaxed in the DFT code, with the screening's full dependence on frequency and without phonons. Each band edge is then moved as spin–orbit coupling moves it in r²SCAN."], "by_quantity": ["band gap, least direct gap: G₀W₀ from r²SCAN, plus r²SCAN's shift by spin–orbit coupling"], "in_general": "One step of many-body perturbation theory corrects the band edges, usually r²SCAN's. With elements beyond Ni, each then moves as spin–orbit coupling moves it in r²SCAN. Excitons and phonons are left out. On 23 heavy-atom crystals it missed measured gaps by 0.2 eV on average and 0.9 at worst, mostly too wide. Beyond those, CsF's was 0.8 too narrow. Copper's filled d levels make gaps about 1 eV too narrow, probably partly because our basis is incomplete. The DFT code calculates the quasiparticle levels, and r²SCAN's with and without the coupling. Our own scripts extrapolate the first in plane waves and k-points, interpolate them onto the crystal's denser bands, and add the coupling's effect.", "caveats": ["No parameter was fitted to measurement, but r²SCAN is G₀W₀'s usual start here because it came nearest to measured gaps in tests, which may have included this crystal."]}, "notes": ["G₀W₀ from r²SCAN, by the DFT code, on the structure that r²SCAN+rVV10 relaxed in the DFT code, with the screening's full dependence on frequency and without phonons. Each band edge is then moved as spin–orbit coupling moves it in r²SCAN."], "structure": {"cell": {"a": 14.492, "b": 12.793, "c": 9.602, "beta": 99.45}, "sites": [["Rb", "4a", 0, 0.0655, 0], ["Rb", "4a", 0.1175, 0.4188, 0.7573], ["Rb", "4a", 0.2478, 0.0782, 0.6701], ["Ta", "4a", 0.1998, 0.2303, 0.2773], ["Ta", "4a", 0.3851, 0.2928, 0.091], ["As", "4a", 0.4656, 0.1568, 0.8296], ["S", "4a", 0.0317, 0.1672, 0.681], ["S", "4a", 0.0959, 0.3047, 0.074], ["S", "4a", 0.1177, 0.3424, 0.4293], ["S", "4a", 0.1328, 0.0826, 0.3308], ["S", "4a", 0.202, 0.2085, 0.0217], ["S", "4a", 0.2986, 0.4566, 0.0359], ["S", "4a", 0.3052, 0.4057, 0.2415], ["S", "4a", 0.332, 0.2509, 0.473], ["S", "4a", 0.3658, 0.1673, 0.3024], ["S", "4a", 0.3997, 0.3151, 0.8379], ["S", "4a", 0.4012, 0.1032, 0.0196]], "relaxed_in": "r²SCAN+rVV10", "starting_structure": "a measured one from the Crystallography Open Database"}, "values": {"band_gap_by_G₀W₀_plus_r²SCAN's_shift_by_spin–orbit_coupling_in_eV": 3.29, "least_direct_gap_by_G₀W₀_plus_r²SCAN's_shift_by_spin–orbit_coupling_in_eV": 3.36, "excess_of_the_least_direct_gap_over_the_band_gap_by_G₀W₀_plus_r²SCAN's_shift_by_spin–orbit_coupling_in_eV": 0.07}, "notes_on_the_results": {"notes": ["Band gap in G₀W₀, with spin–orbit coupling: 3.29 eV, indirect, from Γ to a point near k = (0.85, 0, −0.58). The least direct gap is 3.36 eV, at a point near k = (0.71, 0.02, 0.39). Here k is in the reciprocal axes of the conventional cell. Without the coupling the band gap is 3.31 eV. The steps and the error that follow are of that gap.", "In r²SCAN without rVV10, G₀W₀'s two edge states lie 2.12 eV apart. With bare exact exchange in place of r²SCAN's exchange and correlation they would lie 8.8 eV apart, so screening takes back 5.5 eV. The quasiparticles' weights Z are 0.76 at the top and 0.78 at the bottom.", "Convergence: 8 k-points, with the screening and the empty bands cut off at 100 eV, give an unconverged 3.30 eV. Extrapolating the mesh, from 4 and 8 points, changes that by −0.03 eV. Extrapolating the basis, by runs with harder PAW files and cutoffs of up to 260 eV on a coarser mesh, and by a remainder that is fitted to higher cutoffs in small cells, changes it by +0.04 eV. The numerical error is about ±0.06 eV, mostly from the basis."], "on_the_method": {"caveats": ["The numerical error is about ±0.06 eV, mostly from the basis."], "uncertainty_of_the_calculation": {"band gap": "0.06 eV"}}}, "run_times": {"this_calculation": ["G₀W₀@r²SCAN quasiparticle energies with their ground state, 2 runs (34 atoms): 29 s (1 k-point, 2,307 bands, 105 eV screening cutoff) and 43 s (4 k-points, 2,128 bands, 100 eV screening cutoff) on 16 vCPUs (AMD EPYC).", "G₀W₀@r²SCAN quasiparticle energies with their ground state, 3 runs (34 atoms): from 42 s (1 k-point, 4,388 bands, 165 eV screening cutoff) to 2.7 min (1 k-point, 8,521 bands, 260 eV screening cutoff) on 60 vCPUs (AMD EPYC), summing to 4.3 min.", "G₀W₀@r²SCAN quasiparticle energies with their ground state (34 atoms, 1 k-point, 2,128 bands, 100 eV screening cutoff): 59 s on 4 vCPUs (AMD EPYC).", "r²SCAN single point (34 atoms, 12 k-points): 32 s on 4 vCPUs (AMD EPYC).", "r²SCAN single point (34 atoms, 48 k-points): 20 s on 16 vCPUs (AMD EPYC).", "r²SCAN single point with band energies, 4 runs (34 atoms, 12 k-points): from 9 s (bands at 3 k-points) to 46 s (bands at 59 k-points) on 16 vCPUs (AMD EPYC), summing to 1.9 min.", "r²SCAN+SOC single point with band energies (34 atoms, 12 k-points, with a search for the band edges over many further k-points): 63 s on 16 vCPUs (AMD EPYC).", "r²SCAN+rVV10 single point with band energies (34 atoms, 12 k-points, bands at 3 k-points): 10 s on 16 vCPUs (AMD EPYC).", "Together these used 5.6 vCPU-hours."]}}